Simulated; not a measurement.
{"reaction": "MnCp(CO)2(PEt3) → MnCp(CO)2 + PEt3", "what": "Loss of PEt3 from dicarbonyl(cyclopentadienyl)(triethylphosphine)manganese as a neutral molecule, in the gas", "ligands": {"Cp": "cyclopentadienyl", "CO": "carbonyl", "PEt3": "triethylphosphine"}, "about": "Each species is calculated as one uncharged molecule in vacuum, in its lowest form found, whatever its form in a real solid, liquid or vapour. Molecules are chosen to fill series, and some have never been made.", "series": ["Loss of L from MnCp(CO)2L as a neutral molecule, in the gas"], "method": {"program": "The DFT code, in Gaussian basis sets, with all electrons and scalar relativity (X2C).", "structures": "Shapes, conformers and spins were searched with the learned potential OrbMol-v2. The lowest few of each spin were then relaxed in PBE0-D3(BJ), which also gave the harmonic vibrations. That used x2c-TZVPPall on C and H, and the energies' basis on other atoms.", "energies": "Single points on those structures, each with a search for lower electronic states, in x2c-TZVPPall (quadruple zeta from K on) with added diffuse functions, and with no counterpoise correction. Open shells are unrestricted, and so is a singlet where that lowers it. Each species has the spin that is lowest in ωB97M-V, which is the main method. ωB97M(2) is a double hybrid. Its second-order term can fail badly for a partly filled d shell, above all in the first row.", "CCSD(T)": "On restricted Hartree–Fock orbitals, in x2c-TZVPPall, plus MP2's change on going to x2c-QZVPPall with added diffuse functions. Hf to Hg instead have cc-pwCVTZ-PP and cc-pwCVQZ-PP, with core potentials. The valence is correlated, with any shells just under it, and the rest is frozen. It isn't extrapolated to a complete basis.", "thermal_terms": "An ideal gas at 1 bar, of rigid rotors with PBE0-D3(BJ)'s unscaled harmonic vibrations. The entropy of modes under about 100 cm⁻¹ is damped by Grimme's formula. Only one conformer counts, so entropies and free energies of floppy molecules are rough. All the methods share these terms, and the spin–orbit shift.", "charges_and_bond_orders": "Intrinsic charges and spin populations come from the DFT code's own form of intrinsic atomic orbitals, and bond orders are Wiberg–Mayer indices in similar orbitals.", "spin_orbit_coupling": "Only degenerate radicals' first-order lowering is counted, from their PBE0 orbitals, or for a free atom from the DFT code's built-in PBE atom."}, "check_against_measurements": "On 25 measured binding enthalpies of neutral ligands (mostly CO on transition metals, and amines and ethers on group 13), ωB97M-V is off by a mean of 13 kJ/mol (12%), and misses the marks that were set beforehand. Its changes between like molecules are 52% off, and 23 of the 27 clear ones have the right sign. The other methods' mean errors are PBE0-D3(BJ) 14% (a miss), r²SCAN-D4 17% (a miss), ωB97M(2) 27% (a miss), CCSD(T) 9.9% on 18. CCSD(T)'s leaves out 2 cases with a free Cu atom or opposed spins, withheld by a rule made after this check showed that such values can be far off.", "check_of_the_search": "Of 139 random reactions that were searched again, with 2.5 times the effort and other random starts, 0 of 263 species and 2 of 32 saddles came out over 4 kJ/mol lower. The largest fall in a barrier was 41 kJ/mol (13%). The reaction enthalpies moved by a mean of 0.1 kJ/mol (0.04%). That leaves out 1 whose repeat hadn't ended.", "doubts": ["Some of these results are doubtful; see the notes after them."], "products_less_reactants": {"enthalpy_at_298_K_kJ_per_mol": {"ωB97M-V": 197.2, "PBE0-D3(BJ)": 203.9, "r²SCAN-D4": 230.9, "ωB97M(2)": 334.3, "CCSD(T)": 249.4}, "agreement": "The 5 values agree on its sign. They span 137 kJ/mol, or 70% of ωB97M-V's.", "its_parts_kJ_per_mol": {"ωB97M-V electronic energy": 208.4, "spin–orbit shift": 0.0, "PBE0-D3(BJ) zero-point energy": -13.5, "heating to 298 K": 2.3}, "PBE0-D3(BJ)_entropy_at_298_K_J_per_mol_K": 230, "ωB97M-V_Gibbs_energy_at_1_bar_kJ_per_mol": {"298 K": 129, "500 K": 81, "700 K": 34}, "D3(BJ)_dispersion's_part_of_PBE0's_value_kJ_per_mol": 44.4}, "the_broken_bond_in_PBE0-D3(BJ)": {"ligand": "PEt3", "distances_Å": {"Mn–P": 2.199}, "bond_order": 0.64, "relaxed_force_constant_N_per_m": 189, "ligand's_intrinsic_charge_e": 0.33, "ligand's_Bader_charge_e": 0.22, "electronic_energy_to_part_the_unrelaxed_fragments_kJ_per_mol": 258, "their_relaxation_afterwards_kJ_per_mol": {"the rest": -41, "the ligand": -3}}, "ceilings_on_the_rate": {"method": "A rough ceiling, as no path was searched: the equilibrium constant, times the rate at which the two products would rejoin if every collision of hard spheres 5 Å across did so, and at most kT/h. A barrier to rejoining, a change of spin or the need to line up makes the real rate lower, perhaps by powers of ten. It's the forward rate alone, in the high-pressure limit, so a small molecule at a reactor's pressure can be far slower, and a surface far faster. The rates aren't checked against measurements, and an error of 10 kJ/mol changes one 8-fold at 300 °C. The methods share their entropies, whose error can be tenfold too, and isn't in the spread.", "200 °C": {"log10_of_the_rate_per_s": {"ωB97M-V": 0.0, "PBE0-D3(BJ)": -0.7, "r²SCAN-D4": -3.7, "ωB97M(2)": -15.1, "CCSD(T)": -5.7}, "spread_across_methods_in_powers_of_ten": 15.1, "in_ωB97M-V": {"set_by": "the products' parting", "ΔH_kJ_per_mol": 196, "log10_of_the_prefactor_of_exp(−ΔH/RT)_per_s": 21.7}}, "300 °C": {"log10_of_the_rate_per_s": {"ωB97M-V": 3.8, "PBE0-D3(BJ)": 3.2, "r²SCAN-D4": 0.8, "ωB97M(2)": -8.7, "CCSD(T)": -0.9}, "spread_across_methods_in_powers_of_ten": 12.5, "in_ωB97M-V": {"set_by": "the products' parting", "ΔH_kJ_per_mol": 195, "log10_of_the_prefactor_of_exp(−ΔH/RT)_per_s": 21.6}}, "400 °C": {"log10_of_the_rate_per_s": {"ωB97M-V": 6.5, "PBE0-D3(BJ)": 6.0, "r²SCAN-D4": 3.9, "ωB97M(2)": -4.2, "CCSD(T)": 2.4}, "spread_across_methods_in_powers_of_ten": 10.6, "in_ωB97M-V": {"set_by": "the products' parting", "ΔH_kJ_per_mol": 193, "log10_of_the_prefactor_of_exp(−ΔH/RT)_per_s": 21.5}}}, "species": [{"species": "MnCp(CO)2(PEt3)", "name": "dicarbonyl(cyclopentadienyl)(triethylphosphine)manganese", "formula": "C13H20MnO2P", "spin": "singlet", "spins_tried": ["singlet", "triplet", "quintet"], "starts_relaxed": {"by the learned potential": 54, "by DFT, until clearly higher": 8}, "in_PBE0-D3(BJ)": {"bonds_to_the_centre": [{"ligand": "Cp", "count": 1, "binds": "by 5 of its 5 possible donor atoms", "distances_Å": {"Mn–C": [2.116, 2.117, 2.136, 2.136, 2.137]}, "sum_of_those_bonds'_orders": 1.27, "ligand's_intrinsic_charge_e": -0.37}, {"ligand": "CO", "count": 2, "distances_Å": {"Mn–C": 1.754}, "bond_order": 1.11, "relaxed_force_constant_N_per_m": 364, "ligand's_intrinsic_charge_e": -0.21}, {"ligand": "PEt3", "count": 1, "distances_Å": {"Mn–P": 2.199}, "bond_order": 0.64, "relaxed_force_constant_N_per_m": 189, "ligand's_intrinsic_charge_e": 0.33}], "angles_degrees": {"C–Mn–C": [92], "C–Mn–Cp": [125], "C–Mn–P": [91], "Cp–Mn–P": [124]}, "centre's_charge_e": {"intrinsic": 0.46, "Bader": 0.82}, "dipole_moment_D": 4.24, "highest_filled_level_eV": -5.8, "orbital_gap_eV": 5.41, "zero_point_energy_kJ_per_mol": 801.4, "entropy_at_298_K_J_per_mol_K": 591, "strongest_harmonic_infrared_bands_[cm⁻¹,km/mol]": [[661, 122], [765, 101], [1994, 935], [2044, 816], [3055, 108]], "atoms_Å": "Mn 0.000 0.000 0.000; C -1.164 -1.520 0.951; C -0.249 -2.121 0.055; C 1.062 -1.766 0.482; C 0.947 -0.958 1.633; C -0.437 -0.805 1.930; H -2.238 -1.608 0.905; H -0.498 -2.741 -0.790; H 1.983 -2.059 0.005; H 1.765 -0.528 2.187; H -0.854 -0.251 2.756; C 0.563 1.584 0.501; O 0.957 2.609 0.856; C 0.810 0.146 -1.549; O 1.369 0.214 -2.557; C -2.657 2.475 1.335; C -3.121 1.396 0.372; P -1.837 0.873 -0.836; C -2.840 -0.218 -1.923; C -2.111 -0.680 -3.173; C -1.589 2.375 -1.861; C -2.826 3.019 -2.462; H -1.781 2.151 1.897; H -2.384 3.393 0.810; H -3.445 2.725 2.047; H -3.408 0.496 0.922; H -4.008 1.719 -0.179; H -3.767 0.301 -2.181; H -3.125 -1.079 -1.311; H -2.739 -1.349 -3.764; H -1.193 -1.211 -2.920; H -1.834 0.161 -3.811; H -1.051 3.084 -1.226; H -0.881 2.089 -2.642; H -3.528 3.349 -1.695; H -2.551 3.898 -3.048; H -3.357 2.338 -3.129"}}, {"species": "MnCp(CO)2", "name": "dicarbonyl(cyclopentadienyl)manganese", "formula": "C7H5MnO2", "spin": "triplet", "⟨S²⟩_in_ωB97M-V": 2.038, "spins_tried": ["singlet", "triplet", "quintet"], "electronic_energies_of_other_low_spins_over_this_one_kJ_per_mol": {"broken-symmetry singlet (a mixture of spins, with ⟨S²⟩ = 0.27 in ωB97M-V)": {"ωB97M-V": 22.6, "PBE0-D3(BJ)": 28.7, "r²SCAN-D4": 14.8, "ωB97M(2)": -17.4}}, "starts_relaxed": {"by the learned potential": 78, "by DFT, until clearly higher": 3}, "in_PBE0-D3(BJ)": {"bonds_to_the_centre": [{"ligand": "Cp", "count": 1, "binds": "by 5 of its 5 possible donor atoms", "distances_Å": {"Mn–C": [2.129, 2.13, 2.175, 2.175, 2.177]}, "sum_of_those_bonds'_orders": 1.15, "ligand's_intrinsic_charge_e": -0.43}, {"ligand": "CO", "count": 1, "distances_Å": {"Mn–C": 1.814}, "bond_order": 0.99, "relaxed_force_constant_N_per_m": 247, "ligand's_intrinsic_charge_e": -0.15}, {"ligand": "CO", "count": 1, "distances_Å": {"Mn–C": 1.826}, "bond_order": 0.97, "relaxed_force_constant_N_per_m": 238, "ligand's_intrinsic_charge_e": -0.15}], "angles_degrees": {"C–Mn–C": [102], "C–Mn–Cp": [128, 129]}, "centre's_charge_e": {"intrinsic": 0.73, "Bader": 0.96}, "centre's_intrinsic_spin_population": 1.99, "dipole_moment_D": 2.12, "highest_filled_level_eV": -5.94, "orbital_gap_eV": 3.37, "zero_point_energy_kJ_per_mol": 265.8, "entropy_at_298_K_J_per_mol_K": 411, "strongest_harmonic_infrared_bands_[cm⁻¹,km/mol]": [[560, 95], [634, 60], [828, 60], [2018, 1912], [2112, 825]], "atoms_Å": "Mn 0.000 0.000 0.000; C -0.687 -1.581 1.326; C 0.251 -2.077 0.394; C 1.490 -1.394 0.613; C 1.300 -0.486 1.677; C -0.050 -0.577 2.096; H -1.722 -1.875 1.408; H 0.080 -2.856 -0.333; H 2.410 -1.571 0.079; H 2.036 0.197 2.072; H -0.509 0.004 2.881; C 0.334 -0.009 -1.783; O 0.580 -0.080 -2.898; C -0.917 1.564 0.215; O -1.496 2.531 0.409"}}, {"species": "PEt3", "name": "triethylphosphine", "formula": "C6H15P", "smiles": "CCP(CC)CC", "spin": "singlet"}], "notes_on_the_results": {"doubts": ["ωB97M-V's reaction energy is 52 kJ/mol below CCSD(T)'s 261 (both electronic), so the main value is unsure.", "The reaction energy by ωB97M(2) lies 103 kJ/mol outside the range of ωB97M-V, PBE0-D3(BJ) and r²SCAN-D4. Either side may be wrong, as where one determinant describes a species badly.", "The methods disagree on the spin of MnCp(CO)2: the broken-symmetry singlet (a mixture of spins, with ⟨S²⟩ = 0.27 in ωB97M-V) is lower in ωB97M(2). Every value is for the triplet."]}, "run_times": ["search over shapes, conformers and spins, with the learned potential OrbMol-v2, 3 runs (15 to 37 atoms): 41 to 1,063 s each on 4 vCPUs (AMD EPYC).", "PBE0-D3(BJ) relaxations and vibrations, in the DFT code (37 atoms): 2,827 s on 16 vCPUs (AMD EPYC).", "single points in four functionals, with PBE0's charges and bond orders, in the DFT code (37 atoms): 790 s on 16 vCPUs (AMD EPYC).", "PBE0-D3(BJ) relaxations and vibrations, in the DFT code, 2 runs (15 to 22 atoms): 71 to 1,215 s each on 8 vCPUs (AMD EPYC).", "single points in four functionals, with PBE0's charges and bond orders, in the DFT code, 3 runs (15 to 22 atoms): 69 to 464 s each on 8 vCPUs (AMD EPYC).", "CCSD(T) in a triple-zeta basis, and MP2 in a quadruple-zeta one, in the DFT code, 2 runs (15 to 37 atoms): 142 to 212 s each on one H200.", "CCSD(T) in a triple-zeta basis, and MP2 in a quadruple-zeta one, in the DFT code (22 atoms): 247 s on 16 vCPUs (AMD EPYC).", "PBE0-D3(BJ) single points of the two unrelaxed fragments, in the DFT code (15 atoms): 16 s on 16 vCPUs (AMD EPYC)."]}